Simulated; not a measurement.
{"formula": "C32H40N2O4", "space_group": "P1", "property": "effective masses", "method": {"name": "r²SCAN+rVV10 without spin–orbit coupling or phonons, as the bare bands' conductivity masses, averaged over each edge's carriers at 300 K", "program": "The DFT code and BoltzTraP2 26.3.1"}, "notes": ["A carrier's mass is the harmonic mean over directions.", "The distance to the next band is the least at one k-point, among the states within 0.1 eV of the edge.", "A density-of-states mass gives the effective density of states at 300 K, and can lie under the conductivity mass where a band isn't parabolic.", "Values are capped at 50 mₑ. A heavier mass is only rough, and the interpolation's noise can make it far too light.", "Coordinates of k are in the reciprocal axes of the conventional cell.", "The remaining notes are on the crystal's structure and ground state.", "In a crystal of molecules, the gap in r²SCAN+rVV10 was typically 35 to 45% narrower than by G₀W₀ in our tests."], "values": {"electron_mass_mₑ": "over 50", "electron_masses_by_direction_mₑ": {"at 14° from a": "over 50", "at 17° from the normal to the ab plane": "over 50", "at 4° from the normal to the ac plane": "over 50"}, "electron_density_of_states_mass_mₑ": 17, "effective_density_of_conduction_states_at_300_K_per_cm3": 1.8e+21, "conduction_bottom_at": "zone-boundary point k = (0.5, 0, 0)", "distance_to_the_next_conduction_band_eV": 0.54, "hole_mass_mₑ": 30, "hole_masses_by_direction_mₑ": {"along c": 19, "at 4° from a": 24, "normal to the ac plane": "over 50"}, "hole_density_of_states_mass_mₑ": 13, "effective_density_of_valence_states_at_300_K_per_cm3": 1.1e+21, "valence_top_at": "zone-boundary point k = (0.5, 0.5, 0.5)", "distance_to_the_next_valence_band_eV": 0.22}, "structure": {"cell": {"a": 7.846, "b": 8.225, "c": 10.41, "alpha": 84.09, "beta": 86.95, "gamma": 76.03}, "sites": [["C", "1a", 0, 0, 0], ["C", "1a", 0.008, 0.5402, 0.7722], ["C", "1a", 0.0154, 0.4484, 0.0086], ["C", "1a", 0.0216, 0.9842, 0.2388], ["C", "1a", 0.0398, 0.0489, 0.6416], ["C", "1a", 0.067, 0.0298, 0.874], ["C", "1a", 0.0921, 0.0128, 0.1062], ["C", "1a", 0.2068, 0.0864, 0.6248], ["C", "1a", 0.2344, 0.0708, 0.8561], ["C", "1a", 0.2571, 0.0543, 0.0886], ["C", "1a", 0.3013, 0.099, 0.7298], ["C", "1a", 0.3266, 0.0815, 0.9672], ["C", "1a", 0.363, 0.6316, 0.1908], ["C", "1a", 0.3808, 0.6942, 0.4646], ["C", "1a", 0.417, 0.5131, 0.4324], ["C", "1a", 0.4359, 0.3217, 0.2569], ["C", "1a", 0.441, 0.6122, 0.0537], ["C", "1a", 0.4618, 0.4928, 0.2866], ["C", "1a", 0.5841, 0.4027, 0.4994], ["C", "1a", 0.6303, 0.7371, 0.8146], ["C", "1a", 0.6395, 0.6019, 0.0445], ["C", "1a", 0.6564, 0.4982, 0.279], ["C", "1a", 0.6859, 0.4214, 0.8553], ["C", "1a", 0.6912, 0.8433, 0.5706], ["C", "1a", 0.7178, 0.5807, 0.905], ["C", "1a", 0.7356, 0.3814, 0.3965], ["C", "1a", 0.7313, 0.748, 0.6895], ["C", "1a", 0.7417, 0.4686, 0.1462], ["C", "1a", 0.9, 0.6514, 0.6707], ["C", "1a", 0.9176, 0.5744, 0.9046], ["C", "1a", 0.9341, 0.4754, 0.1425], ["C", "1a", 0.9724, 0.0221, 0.7638], ["H", "1a", 0.0148, 0.3217, 0.9861], ["H", "1a", 0.0277, 0.4071, 0.7563], ["H", "1a", 0.0617, 0.6245, 0.5018], ["H", "1a", 0.1396, 0.5642, 0.77], ["H", "1a", 0.1534, 0.4548, 0.005], ["H", "1a", 0.2061, 0.0839, 0.4387], ["H", "1a", 0.2228, 0.6331, 0.1925], ["H", "1a", 0.2775, 0.3408, 0.4751], ["H", "1a", 0.2581, 0.7683, 0.4236], ["H", "1a", 0.2959, 0.3239, 0.2613], ["H", "1a", 0.3272, 0.0635, 0.1733], ["H", "1a", 0.3709, 0.6982, 0.5694], ["H", "1a", 0.3734, 0.7534, 0.2186], ["H", "1a", 0.3716, 0.7183, 0.9893], ["H", "1a", 0.4278, 0.1309, 0.7148], ["H", "1a", 0.4155, 0.4992, 0.0195], ["H", "1a", 0.4532, 0.1138, 0.9545], ["H", "1a", 0.4854, 0.2913, 0.1604], ["H", "1a", 0.5021, 0.2186, 0.325], ["H", "1a", 0.4854, 0.7536, 0.4278], ["H", "1a", 0.4948, 0.7349, 0.7964], ["H", "1a", 0.5598, 0.2811, 0.5372], ["H", "1a", 0.546, 0.4336, 0.8422], ["H", "1a", 0.5736, 0.9366, 0.5423], ["H", "1a", 0.6128, 0.4627, 0.5817], ["H", "1a", 0.6207, 0.8497, 0.8655], ["H", "1a", 0.6579, 0.7237, 0.0696], ["H", "1a", 0.6615, 0.6268, 0.296], ["H", "1a", 0.7365, 0.3422, 0.1236], ["H", "1a", 0.7339, 0.31, 0.9219], ["H", "1a", 0.7521, 0.3971, 0.7621], ["H", "1a", 0.7765, 0.2511, 0.3721], ["H", "1a", 0.8521, 0.4135, 0.4298], ["H", "1a", 0.8587, 0.8785, 0.3448], ["H", "1a", 0.8443, 0.9939, 0.777], ["H", "1a", 0.8733, 0.9685, 0.0136], ["H", "1a", 0.9273, 0.7006, 0.9246], ["H", "1a", 0.9427, 0.5985, 0.1703], ["H", "1a", 0.9681, 0.0411, 0.5572], ["H", "1a", 1.0061, 0.3799, 0.2139], ["O", "1a", 0.086, 0.0221, 0.3336], ["O", "1a", 0.2603, 0.4616, 0.4771], ["O", "1a", 0.2765, 0.1135, 0.5045], ["O", "1a", 0.8872, 0.9144, 0.2481], ["N", "1a", 0.8234, 0.8038, 0.4842], ["N", "1a", 0.9496, 0.6867, 0.5474]], "relaxed_in": "r²SCAN+rVV10", "starting_structure": "a measured one from the Crystallography Open Database"}, "ground_state": {"method": "r²SCAN+rVV10", "program": "dft", "energy_above_hull_meV_per_atom": 119, "magnetic_order": "none"}, "notes_on_the_results": {"notes": ["Electrons, whose edge lies at the zone-boundary point k = (0.5, 0, 0): 91 mₑ at 14° from a, 110 at 17° from the normal to the ab plane and 380 at 4° from the normal to the ac plane, with a harmonic mean of 130. Their density-of-states mass, with all bands and valleys, is 17.2 mₑ. At the edge's own wavevector, the next band lies 0.67 eV higher. Among the states within 0.1 eV of the edge, that vertical distance falls to about 0.54 eV.", "Holes, whose edge lies at the zone-boundary point k = (0.5, 0.5, 0.5): 18.9 mₑ along c, 23.8 at 4° from a and 170 normal to the ac plane, with a harmonic mean of 29.8. Their density-of-states mass, with all bands and valleys, is 12.7 mₑ. At the edge's own wavevector, the next band lies 0.34 eV lower. Among the states within 0.1 eV of the edge, that vertical distance falls to about 0.22 eV.", "The remaining notes are on the crystal's structure and ground state.", "Its volume ends 6% smaller than in the measured structure from which it began. The calculation leaves out thermal and zero-point expansion."], "on_the_method": {"known_error": "We have no test on crystals of molecules or on bands as narrow as its electrons' and holes', whose masses depend strongly on the functional, and whose real carriers often hop as small polarons."}}, "run_times": {"this_property": ["r²SCAN+rVV10 single point with band energies, 5 runs (78 atoms, 18 k-points): from 19 s (bands at 1 k-point) to 3.0 min (bands at 320 k-points) on 16 vCPUs, summing to 6.0 min.", "BoltzTraP2, band interpolation and Boltzmann transport (78 atoms, 3 bands, 60 irreducible k-points): 2 s on 4 vCPUs (Intel Xeon).", "Together these used 96 vCPU-minutes."]}}